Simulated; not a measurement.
{"formula": "Ni8Ru", "space_group": "I4/mmm", "property": "Bader charges", "method": {"name": "r²SCAN, with Bader's analysis of the density", "program": "our DFT code", "known_error": "In our tests on over 100 crystals, our DFT code's and VASP's mean charges of an element differed by 0.01 e in the median, and by about 0.3 e at most, in perchlorates, where our DFT code's match a calculation with all the electrons."}, "notes": ["A Bader charge is not an oxidation state: in a salt it's usually smaller, and in an alloy it also counts how the atoms share the space.", "Our own script averages the atoms' charges, and gives any maximum of the density on a bond between two like atoms of a non-metal or metalloid to those atoms.", "Electrons between the atoms, as in an electride, count as an atom's unless the density has a maximum there.", "The remaining notes are on the crystal's structure and ground state.", "r²SCAN can give a metal moments that are too large, or that the real one lacks, and can choose the wrong order."], "caution": "The crystal's structure or ground state is in some doubt; see the notes after the results.", "structure": {"cell": {"a": 7.476, "c": 3.541}, "sites": [["Ni", "8h", 0.3318, 0.3318, 0], ["Ni", "8i", 0.3356, 0, 0], ["Ru", "2a", 0, 0, 0]], "relaxed_in": "r²SCAN", "starting_structure": "a calculated one from the Alexandria database"}, "values": {"mean_charges_e": {"Ni": 0.01, "Ru": -0.05}, "mean_basin_volumes_Å3": {"Ni": 10.6, "Ru": 13.8}}, "ground_state": {"method": "r²SCAN", "program": "our DFT code", "energy_above_hull_meV_per_atom": 35, "magnetic_order": "ferromagnetic"}, "notes_on_the_results": {"notes": ["The remaining notes are on the crystal's structure and ground state.", "The ground state leaves out spin–orbit coupling, which is strong on Ru, and can change or remove the moments, and with them the order and any gap."]}, "run_times": {"this_property": ["Our DFT code, r²SCAN single point with Bader charges (9 atoms, 1,029 k-points, spin-polarised): 91 s on 4 vCPUs (AMD EPYC)."]}}